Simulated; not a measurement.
{"formula": "SrAu6Ga2", "space_group": "C2/m", "property": "Bader charges", "method": {"name": "r²SCAN, with Bader's analysis of the density", "program": "our DFT code", "known_error": "In our tests on over 100 crystals, our DFT code's and VASP's mean charges of an element differed by 0.01 e in the median, and by about 0.3 e at most, in perchlorates, where our DFT code's match a calculation with all the electrons."}, "notes": ["A Bader charge is not an oxidation state: in a salt it's usually smaller, and in an alloy it also counts how the atoms share the space.", "Our own script averages the atoms' charges, and gives any maximum of the density on a bond between two like atoms of a non-metal or metalloid to those atoms.", "Electrons between the atoms, as in an electride, count as an atom's unless the density has a maximum there.", "The values leave out spin–orbit coupling."], "structure": {"cell": {"a": 9.908, "b": 6.983, "c": 5.416, "beta": 95.32}, "sites": [["Sr", "2a", 0, 0, 0], ["Au", "4h", 0, 0.2865, 0.5], ["Au", "8j", 0.2416, 0.2911, 0.2534], ["Ga", "4i", 0.3851, 0, 0.1119]], "relaxed_in": "r²SCAN", "starting_structure": "a calculated one from the Alexandria database"}, "values": {"mean_charges_e": {"Sr": 1.5, "Au": -0.44, "Ga": 0.56}, "mean_basin_volumes_Å3": {"Sr": 18.3, "Au": 23.1, "Ga": 14.7}}, "ground_state": {"method": "r²SCAN", "program": "our DFT code", "energy_above_hull_meV_per_atom": 63, "magnetic_order": "none"}, "run_times": {"this_property": ["Our DFT code, r²SCAN single point with Bader charges (9 atoms, 490 k-points): 19 s on 16 vCPUs (AMD EPYC)."]}}